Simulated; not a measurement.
{"formula": "Y2Si2O7", "space_group": "P2_1/m", "property": "quasiparticle band gap", "method": {"name": "G₀W₀ from r²SCAN, without phonons or spin–orbit coupling, but for the values that name the coupling", "program": "dft", "known_error": "In our tests on 11 crystals to which it gave over 7 eV, G₀W₀ from r²SCAN missed the measured band gap by 0.45 eV on average and by up to 0.9, and was too wide in all five oxides and too narrow in three of four fluorides."}, "notes": ["For the gap with spin–orbit coupling, each band edge is moved as the coupling moves it in r²SCAN.", "Excitons absorb light below this gap: by some tens of meV in a covalent semiconductor, by up to several tenths of an eV in an oxide, and by 1 to 4 eV where molecular ions or separate groups, such as NO₂⁻ or VO₄³⁻, hold them.", "The DFT code gives the quasiparticle levels, and our own scripts extrapolate them in plane waves and k-points and interpolate them onto a denser mesh of k-points.", "Coordinates of k are in the reciprocal axes of the conventional cell.", "The remaining notes are on the crystal's structure and ground state.", "A real form can lie above another if it is made at high pressure or temperature. DFT can also misrank two forms, as r²SCAN puts rutile above anatase, and hcp Co above bcc."], "caution": "Some of these results are doubtful; see the notes after them.", "values": {"band_gap_eV": 8.16, "gap_type": "indirect", "valence_top_at": "zone-boundary point k = (0.5, 0, 0)", "conduction_bottom_at": "Γ", "least_direct_gap_eV": 8.29, "least_direct_gap_at": "Γ", "numerical_error_eV": 0.09, "quasiparticle_weight_at_valence_top": 0.79, "quasiparticle_weight_at_conduction_bottom": 0.86, "gap_between_the_same_states_in_r²SCAN_eV": 6.0, "gap_between_the_same_states_with_bare_exchange_eV": 15.5, "band_gap_with_spin_orbit_eV": 8.16, "least_direct_gap_with_spin_orbit_eV": 8.29}, "structure": {"cell": {"a": 5.039, "b": 8.074, "c": 7.342, "beta": 108.82}, "sites": [["Y", "4f", 0.2296, 0.0079, 0.2521], ["Si", "2e", 0.1532, 0.25, 0.5732], ["Si", "2e", 0.7131, 0.25, 0.1326], ["O", "2e", 0.4279, 0.25, 0.1856], ["O", "2e", 0.9288, 0.25, 0.6872], ["O", "2e", 0.9897, 0.25, 0.3354], ["O", "4f", 0.2173, 0.5847, 0.9663], ["O", "4f", 0.3305, 0.0805, 0.5934]], "relaxed_in": "r²SCAN", "starting_structure": "a calculated one from the Materials Project"}, "ground_state": {"method": "r²SCAN", "program": "dft", "energy_above_hull_meV_per_atom": 6, "band_gap_eV": 6.0, "magnetic_order": "none"}, "notes_on_the_results": {"notes": ["Those differ slightly, which adds to the error of any difference between the runs, and can by itself fail a check.", "On 24 k-points, with the screening and the empty bands cut off at 100 eV, G₀W₀'s gap is an unconverged 7.58 eV. Extrapolating the mesh, from 12 and 24 points, changes that by 0.00 eV. Extrapolating the basis, by runs with harder PAW files and cutoffs of up to 260 eV on a coarser mesh, and by a remainder that is fitted to higher cutoffs in small cells, changes it by +0.58 eV. The numerical error is about ±0.09 eV, mostly from the basis.", "Leaving out phonons usually makes so wide a gap wider than the real one, but G₀W₀ itself can fall short here, and the two errors then partly cancel: against measured gaps with the phonons' narrowing removed, G₀W₀ from r²SCAN was 0.3 eV too narrow in MgO and 0.9 in LiF.", "Spin–orbit coupling changes r²SCAN's gap by under 0.02 eV.", "The remaining notes are on the crystal's structure and ground state.", "The crystal lies 6 meV per atom above another structure of this formula, a measured one (COD 2013549) in space group C2/m."]}, "run_times": {"this_property": ["G₀W₀@r²SCAN quasiparticle energies with their ground state, 2 runs (22 atoms, 714 bands, 100 eV screening cutoff): 32 s (4 k-points) and 57 s (12 k-points) on 4 vCPUs (AMD EPYC).", "G₀W₀@r²SCAN quasiparticle energies with their ground state (22 atoms, 24 k-points, 714 bands, 100 eV screening cutoff): 43 s on 16 vCPUs (AMD EPYC).", "G₀W₀@r²SCAN quasiparticle energies with their ground state (22 atoms, 4 k-points, 763 bands, 105 eV screening cutoff): 6.2 min on 4 vCPUs (AMD EPYC).", "G₀W₀@r²SCAN quasiparticle energies with their ground state (22 atoms, 4 k-points, 1,433 bands, 165 eV screening cutoff): 7.1 min on 16 vCPUs (AMD EPYC).", "G₀W₀@r²SCAN quasiparticle energies with their ground state (22 atoms, 4 k-points, 2,763 bands, 260 eV screening cutoff): 20 min on 60 vCPUs (Intel Xeon).", "r²SCAN single point with band energies (22 atoms, 36 k-points, bands at 9 k-points): 13 s on 4 vCPUs (AMD EPYC).", "r²SCAN+SOC single point with band energies (22 atoms, 36 k-points, with a search for the band edges over many further k-points): 19 s on 16 vCPUs (AMD EPYC).", "Together these used 23 vCPU-hours."]}}